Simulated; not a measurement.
{"formula": "Ca6Ni2Ag", "space_group": "Immm", "property": "electric field gradients and quadrupole couplings", "method": {"name": "r²SCAN", "program": "our DFT code", "known_error": "In our tests on 74 crystals, 83 quadrupole couplings of various elements lay typically 10% from the measured ones, and within 25% four times in five, though small ones can be far off."}, "notes": ["The gradients are for atoms at rest. Vzz is the tensor's principal value of largest size. A coupling is the size of eQVzz/h, for the isotope's tabulated quadrupole moment Q (Stone, IAEA, INDC(NDS)-0833, 2021). A site's number counts its element's sites in the structure's order."], "caution": "Some of these results are doubtful; see the notes after them.", "values": {"sites": {"Ca1": {"Vzz_1e21_V_per_m2": 1.41, "asymmetry": 0.21, "Vzz_axis": "along a", "isotope": "43Ca", "quadrupole_coupling_size_MHz": 1.39, "highest_NQR_line_MHz": 0.297}, "Ca2": {"Vzz_1e21_V_per_m2": 1.26, "asymmetry": 0.53, "Vzz_axis": "along b", "isotope": "43Ca", "quadrupole_coupling_size_MHz": 1.25, "highest_NQR_line_MHz": 0.259}, "Ca3": {"Vzz_1e21_V_per_m2": -2.17, "asymmetry": 0.0, "Vzz_axis": "at 24° to its shortest bond (to Ni)", "isotope": "43Ca", "quadrupole_coupling_size_MHz": 2.14, "highest_NQR_line_MHz": 0.46}, "Ni1": {"Vzz_1e21_V_per_m2": 1.43, "asymmetry": 0.74, "isotope": "61Ni", "quadrupole_coupling_size_MHz": 5.6, "highest_NQR_line_MHz": 3.05}, "Ni2": {"Vzz_1e21_V_per_m2": -0.86, "asymmetry": 0.19, "isotope": "61Ni", "quadrupole_coupling_size_MHz": 3.38, "highest_NQR_line_MHz": 1.7}, "Ag1": {"Vzz_1e21_V_per_m2": 1.27, "asymmetry": 0.48}, "Ag2": {"Vzz_1e21_V_per_m2": -5.02, "asymmetry": 0.41}}}, "structure": {"cell": {"a": 9.725, "b": 9.97, "c": 10.468}, "sites": [["Ca", "8l", 0, 0.2977, 0.2224], ["Ca", "8m", 0.1933, 0, 0.1764], ["Ca", "8n", 0.2927, 0.3189, 0], ["Ni", "4g", 0, 0.1168, 0], ["Ni", "4i", 0, 0, 0.3908], ["Ag", "2b", 0, 0.5, 0.5], ["Ag", "2d", 0.5, 0, 0.5]], "relaxed_in": "r²SCAN", "starting_structure": "a calculated one from the Alexandria database"}, "ground_state": {"method": "r²SCAN", "program": "our DFT code", "energy_above_hull_meV_per_atom": 54, "magnetic_order": "none"}, "notes_on_the_results": {"notes": ["The gradient at Ni1 and Ni2 is less sure than the known error says. In our repeats of gradients over 0.3 × 10²¹ V/m² that passed our other checks, our DFT code's and VASP's sizes differed by over a quarter at 17 of 48 sites of Ni and 12 of 44 of Ir, against 4% of all others.", "At Ni1, Ni2, Ag1 and Ag2, a coarser mesh of k-points may change the gradient by up to a quarter, or by 0.04 × 10²¹ V/m² where it is small."]}, "run_times": {"this_property": ["Our DFT code, r²SCAN single point with electric field gradients, 2 runs (18 atoms): 38 s (192 k-points) and 63 s (384 k-points) on 16 vCPUs (Intel Xeon)."]}}